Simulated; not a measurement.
{"material": "P-3m1 Ta₂C(0001) on P6/mmm CoSn(0001)", "family": "joints between two conductors", "design": {"substrate": "CoSn", "film": "Ta2C", "fit": 1}, "method": "One abrupt interface between two stoichiometric slabs in vacuum, at 0 K, with the film strained to the substrate. Indices are on the axes of each space group's standard setting. Each crystal was relaxed beforehand in r²SCAN+rVV10 in VASP. The learned potential PET-MAD ranked its faces and endings, and with D3 chose the arrangement, and but for magnetic metals and some other magnets set the film's thinning and inner displacements and each slab's far face, which DFT holds as they are. r²SCAN+rVV10 in our DFT code (PAW, 480 eV, dipole correction) relaxed up to 6 Å on each side of the interface, and the same atoms of each slab alone, for up to three pairs of endings. The values are those of the pair with the highest work of separation less the cost of its two cuts, which is the potential's less what the bare slabs gain in DFT.", "check_against_measurements": {"summary": "The works were compared with published values for 30 pairs. The 6 pairs of solid elements, whose values rest on estimated surface energies, were 0.27 J/m² off (root mean square), but the 24 of a metal on a carbide, nitride or boride, mostly measured as liquid drops and then raised by 28% (the median by which the solid metals' calculated surface energies exceed their liquids' measured surface tensions), were 1.3 J/m² too high on average, and their differences hardly beat predicting none (1.15 against 1.26 J/m²). The work functions of 41 faces, nearly all of elements, were 0.31 eV off, and 0.11 eV too low on average. Works between other compounds, and the distance, are unchecked. About a fifth of the library was added after this comparison: most of its magnets, ordered alloys and semimetals, every crystal of over 24 atoms, and those with Pr, Nd or a noble gas.", "properties": {"work of separation": {"bar": "missed, with an error in a change of 1.18 J/m², against a bar of 0.45 and 1.44 for predicting no change", "least_change_taken_as_resolved": "1.45 J/m²"}, "contact potential": {"bar": "missed, with an error in a change of 0.41 eV, against a bar of 0.30 and 0.82 for predicting no change", "least_change_taken_as_resolved": "0.45 eV"}}}, "warnings": ["CoSn is taken to have no magnetic order, and so has no spin here, whether or not r²SCAN would give it a moment.", "Nothing tests how far the two crystals would react in time, or whether this interface could be grown. Other faces, endings or oxygen contents can give very different values."], "substrate": {"formula": "CoSn", "space_group": "P6/mmm", "lattice_lengths_A": [5.231, 5.231, 4.174], "face": "(0001)", "cells_in_the_ending": 1, "outer_planes_before_relaxing": "Co₃Sn, Sn₂ at 2.1 Å", "on_the_relaxed_bare_face": "each element's outermost atom lies at a depth of 0.0 Å for Sn and 0.3 Å for Co", "bare_work_function_eV": 4.74}, "film": {"formula": "Ta2C", "space_group": "P-3m1", "lattice_lengths_A": [3.103, 3.103, 4.935], "face": "(0001)", "cells_in_the_ending": 1, "outer_planes_before_relaxing": "Ta, C at 1.3 Å, Ta at 2.5 Å", "on_the_relaxed_bare_face": "each element's outermost atom lies at a depth of 0.0 Å for Ta and 1.3 Å for C", "note": "The lattice lengths are the unstrained crystal's, and the bare levels the strained film's.", "bare_work_function_eV": 5.08}, "fit": "3 cells of Ta₂C(0001) on 1 of CoSn(0001), with [01-10] along [11-20], in 23.7 Å² and 45 atoms; the film is strained by −2.7% and −2.7% in the plane and +2.0% along its normal", "values": {"work_of_separation_J_per_m2": 5.31, "shortest_distance_across_A": 2.55, "contact_potential_eV": 0.34}, "standard_errors": {}, "definitions": {"work_of_separation_J_per_m2": "The energy to part the interface into two relaxed slabs, with the film still strained.", "shortest_distance_across_A": "The shortest distance between an atom of the substrate and one of the film.", "contact_potential_eV": "The film's work function less the substrate's, on the bare faces that join."}, "search": ["the learned potential PET-MAD, with D3's dispersion, relaxed 30 placings of 3 pairs of endings, and has a work of separation of 5.78 J/m² for this one", "CoSn ends, before relaxing and in one cell of its face, in Co₃Sn, Sn₂ at 2.1 Å", "Ta₂C ends, before relaxing and in one cell of its face, in Ta, C at 1.3 Å, Ta at 2.5 Å"], "other_endings": [], "bonding": "shortest distance across 2.55 Å (Ta–Co, the film's atom first); contacts within 1.17 times their covalent radii and 0.7 Å of both atoms' shortest: Ta–Co 25.3 per nm² at 2.55 Å, Ta–Sn 4.2 per nm² at 2.82 Å", "structure": {"cell_A": [[5.231, 0.0, 0.0], [-2.615, 4.53, 0.0], [0.0, 0.0, 38.4]], "symbols": "Sn Sn Co Co Co Sn Sn Sn Co Co Co Sn Sn Sn Co Co Co Sn Ta C Ta Ta C Ta Ta C Ta Ta C Ta Ta C Ta Ta C Ta Ta C Ta Ta C Ta Ta C Ta", "substrate_atoms": 18, "positions_from_the_learned_potential_A": [[-0.0, 3.02, 6.61], [2.62, 1.51, 6.61], [-1.31, 2.27, 8.75], [2.61, 0.0, 8.75], [1.31, 2.26, 8.75], [2.61, 4.53, 8.71], [0.0, 3.02, 10.83], [2.62, 1.51, 10.83], [-1.31, 2.27, 12.89], [2.62, 0.0, 12.89], [1.31, 2.26, 12.89], [0.0, 0.0, 13.09], [0.0, 3.02, 14.98], [2.62, 1.51, 14.98], [-1.31, 2.27, 17.15], [2.62, 0.0, 17.15], [1.31, 2.27, 17.15], [0.0, 0.0, 16.29], [-0.87, 1.52, 31.79], [0.87, 1.52, 30.49], [0.0, 0.01, 29.2], [-0.87, 1.52, 26.76], [0.87, 1.52, 25.47], [-0.0, 0.01, 24.18], [-0.87, 1.51, 21.75], [0.86, 1.5, 20.47], [0.0, 0.0, 19.12], [1.75, 3.03, 31.79], [-1.74, 3.03, 30.49], [2.62, 1.52, 29.2], [1.75, 3.03, 26.76], [-1.74, 3.03, 25.47], [2.62, 1.52, 24.18], [1.74, 3.02, 21.74], [-1.75, 3.04, 20.47], [2.62, 1.51, 19.2], [1.75, 0.01, 31.79], [3.49, 0.01, 30.49], [0.0, 3.03, 29.2], [1.75, 0.01, 26.76], [3.49, 0.01, 25.47], [-0.0, 3.03, 24.18], [1.74, 0.0, 21.74], [3.51, 0.0, 20.47], [0.0, 3.02, 19.2]], "relaxed_positions_A": [[-0.0, 3.02, 6.61], [2.62, 1.51, 6.61], [-1.31, 2.27, 8.75], [2.61, 0.0, 8.75], [1.31, 2.26, 8.75], [2.61, 4.53, 8.71], [0.0, 3.02, 10.83], [2.62, 1.51, 10.83], [-1.31, 2.26, 12.89], [2.61, 0.0, 12.89], [1.31, 2.26, 12.88], [-0.0, -0.0, 13.1], [-0.0, 3.02, 14.98], [2.62, 1.51, 14.98], [-1.29, 2.24, 17.16], [2.58, -0.0, 17.16], [1.32, 2.29, 17.16], [-0.0, -0.0, 16.32], [-0.87, 1.52, 31.82], [0.87, 1.51, 30.52], [0.0, 0.0, 29.23], [-0.87, 1.51, 26.79], [0.87, 1.51, 25.5], [0.0, 0.0, 24.22], [-0.87, 1.52, 21.76], [0.86, 1.5, 20.5], [0.0, 0.01, 19.14], [1.75, 3.03, 31.82], [-1.74, 3.02, 30.52], [2.62, 1.51, 29.23], [1.75, 3.02, 26.79], [-1.74, 3.02, 25.5], [2.62, 1.51, 24.22], [1.74, 3.02, 21.76], [-1.75, 3.04, 20.5], [2.62, 1.51, 19.22], [1.75, 0.01, 31.82], [3.49, 0.0, 30.52], [0.0, 3.02, 29.23], [1.75, 0.0, 26.79], [3.49, 0.0, 25.5], [0.0, 3.02, 24.22], [1.75, 0.0, 21.76], [3.51, 0.0, 20.5], [0.0, 3.02, 19.22]], "largest_force_eV_per_A": 0.023}, "run_times": ["structure search with the learned potential PET-MAD and D3 (45 atoms): 88 s on 16 vCPUs (AMD EPYC).", "r²SCAN+rVV10 relaxation of a slab in our DFT code, 3 runs (18 to 45 atoms): 38 to 126 s each on 16 vCPUs (Intel Xeon).", "r²SCAN+rVV10 single point of a slab in our DFT code, 3 runs (18 to 45 atoms): 67 to 192 s each on 16 vCPUs (Intel Xeon)."]}